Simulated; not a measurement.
{"formula": "In2SnSe", "space_group": "I-42d", "property": "relaxed structure and formation energy", "method": {"name": "r²SCAN+rVV10", "program": "dft", "known_error": "On compounds with a large volume per atom in our tests, it missed measured formation enthalpies by 0.06 eV per atom and volumes by 1.7% on average. Its competing phases and elements may have used one too. Put on one zero, their energies agreed within 0.13 meV per atom in nine of ten, but about one magnetic run in fifty ended in another state."}, "notes": ["A learned potential took the relaxation's first steps, and DFT finished it. No distortion of lower symmetry was looked for, except any that an order of spins or orbitals brings, so the crystal may be unstable against one.", "The values with spin–orbit coupling rest on a further run, with no atom moved. All the others leave it out.", "The hull is built from a list of measured and predicted phases of these elements, in the same method. Most of those were relaxed by a learned potential and then loosely by DFT, which in a few left the potential's cell as it was.", "The formation energy is relative to fcc In, grey Sn and trigonal Se.", "Our list of phases has no other structure of this formula, so none was compared."], "caution": "Some of these results are doubtful; see the notes after them.", "values": {"formation_energy_eV_per_atom": -0.282, "energy_above_hull_meV_per_atom": 54, "cohesive_energy_eV_per_atom": 3.15, "band_gap_eV": 0.0, "states_at_fermi_level_per_eV_per_atom": 0.002, "unenhanced_sommerfeld_coefficient_mJ_per_K2_per_mol_of_atoms": 0.006, "density_g_per_cm3": 5.45, "volume_Å3_per_atom": 32.56, "magnetic_order": "none", "formation_energy_with_spin_orbit_eV_per_atom": -0.283, "band_gap_with_spin_orbit_eV": 0.0, "states_at_fermi_level_with_spin_orbit_per_eV_per_atom": 0.0, "dimensions_of_bonding": 3, "is_polar": false, "nearest_neighbours_Å": {"In–Se": 2.76, "In–Sn": 2.78}, "neighbours": {"In": "2 Se at 2.76 Å and 2 Sn at 2.78 Å", "Sn": "4 In at 2.78 Å [tetrahedron]", "Se": "4 In at 2.76 Å [SeIn₄ tetrahedron]"}, "lowest_mixture_of_other_formulas": [{"formula": "In4SnSe4", "space_group": "Pa-3", "share_of_atoms": 0.562, "formation_energy_eV_per_atom": -0.598, "structure_is_from": "the Materials Project"}, {"formula": "In", "share_of_atoms": 0.25}, {"formula": "Sn", "share_of_atoms": 0.188}], "energy_above_that_mixture_meV_per_atom": 54}, "structure": {"cell": {"a": 6.34, "c": 12.959}, "sites": [["In", "8d", 0.2526, 0.25, 0.125], ["Sn", "4a", 0, 0, 0], ["Se", "4b", 0, 0, 0.5]], "relaxed_in": "r²SCAN+rVV10", "before_relaxation": {"source": "a calculated one from the Alexandria database", "space_group": "I-42d", "cell": {"a": 6.463, "c": 13.153}, "sites": [["In", "8d", 0.2529, 0.25, 0.125], ["Sn", "4a", 0, 0, 0], ["Se", "4b", 0, 0, 0.5]]}}, "notes_on_the_results": {"notes": ["The states at the Fermi level are averaged over about 0.1 eV. The mesh of k-points doesn't resolve so few, so they and the Sommerfeld coefficient are only rough.", "No moments survive from a start with parallel spins.", "Any gap is under 0.05 eV, as the valence and conduction bands touch or nearly do. They are at most 0.01 eV apart.", "With spin–orbit coupling any gap is at most 0.01 eV.", "Its bands, in r²SCAN+rVV10, touch or overlap only slightly, and that functional can close a real gap."]}, "run_times": {"relaxation_and_ground_state": ["The learned potential PET-MAD, first guess at the structure, which DFT may not use (8 atoms): 10 s on 4 vCPUs (Intel Xeon).", "r²SCAN+rVV10 single point, 4 runs (8 atoms): from 8 s (32 k-points, spin-polarised) to 40 s (392 k-points) on 4 vCPUs (Intel Xeon), summing to 77 s.", "r²SCAN+rVV10 relaxation, 2 runs (8 atoms): 13 s (75 k-points, 5 steps) and 31 s (147 k-points, 3 steps) on 4 vCPUs.", "r²SCAN+rVV10 single point with band energies, 4 runs (8 atoms, 200 k-points): from 20 s (bands at 12 k-points) to 90 s (bands at 280 k-points) on 4 vCPUs (Intel Xeon), summing to 2.8 min.", "r²SCAN+rVV10 single point with density of states (8 atoms, 75 k-points, 600-point k-mesh for the density of states): 48 s on 4 vCPUs (Intel Xeon 6975P-C).", "r²SCAN+rVV10+SOC single point with density of states (8 atoms, 75 k-points, 600-point k-mesh for the density of states): 3.0 min on 4 vCPUs (Intel Xeon 6975P-C).", "r²SCAN+rVV10+SOC single point with band energies (8 atoms, 75 k-points, bands at 10 k-points): 44 s on 4 vCPUs (Intel Xeon Platinum 8259CL).", "Together these used 38 vCPU-minutes."]}}